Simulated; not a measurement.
{"formula": "Hf3Ru4Ge", "space_group": "Pmmm", "property": "electric field gradients and quadrupole couplings", "method": {"name": "r²SCAN", "program": "dft", "known_error": "In our tests on 74 crystals, 83 quadrupole couplings of various elements lay typically 10% from the measured ones, and within 25% four times in five, though small ones can be far off."}, "notes": ["The gradients are for atoms at rest. Vzz is the tensor's principal value of largest size. A coupling is the size of eQVzz/h, for the isotope's tabulated quadrupole moment Q (Stone, IAEA, INDC(NDS)-0833, 2021). A site's number counts its element's sites in the structure's order.", "Spin–orbit coupling is left out, which can move the gradients at and beside Hf. In our tests it moved some heavy elements' by next to nothing, and Bi's in Bi₂Se₃ by over half."], "structure": {"cell": {"a": 3.222, "b": 4.462, "c": 8.917}, "sites": [["Hf", "1a", 0, 0, 0], ["Hf", "2r", 0, 0.5, 0.2598], ["Ru", "1f", 0.5, 0.5, 0], ["Ru", "1h", 0.5, 0.5, 0.5], ["Ru", "2s", 0.5, 0, 0.2592], ["Ge", "1c", 0, 0, 0.5]], "relaxed_in": "r²SCAN", "starting_structure": "a calculated one from the Alexandria database"}, "values": {"sites": {"Hf1": {"Vzz_1e21_V_per_m2": -1.19, "asymmetry": 0.76, "isotope": "177Hf", "quadrupole_coupling_size_MHz": 97.0, "highest_NQR_line_MHz": 19.5}, "Hf2": {"Vzz_1e21_V_per_m2": -5.96, "asymmetry": 0.0, "isotope": "177Hf", "quadrupole_coupling_size_MHz": 485, "highest_NQR_line_MHz": 104}, "Ru1": {"Vzz_1e21_V_per_m2": 0.74, "asymmetry": 0.07, "isotope": "101Ru", "quadrupole_coupling_size_MHz": 8.27, "highest_NQR_line_MHz": 2.48}, "Ru2": {"Vzz_1e21_V_per_m2": 4.76, "asymmetry": 0.43, "isotope": "101Ru", "quadrupole_coupling_size_MHz": 53.0, "highest_NQR_line_MHz": 15.4}, "Ru3": {"Vzz_1e21_V_per_m2": 3.21, "asymmetry": 0.6, "isotope": "101Ru", "quadrupole_coupling_size_MHz": 35.7, "highest_NQR_line_MHz": 10.1}, "Ge": {"Vzz_1e21_V_per_m2": 5.57, "asymmetry": 0.55, "Vzz_axis": "along a", "isotope": "73Ge", "quadrupole_coupling_size_MHz": 26.4, "highest_NQR_line_MHz": 4.29}}}, "ground_state": {"method": "r²SCAN", "program": "dft", "energy_above_hull_meV_per_atom": 51, "magnetic_order": "none"}, "notes_on_the_results": {"notes": ["By Löwdin's projections, Ge's p orbital along the axis of Vzz holds 0.85 electrons, and the two across it 1.01 each on average. These counts move charge from anions to cations, so they compare only between sites with like neighbours, and to about 0.03 electron. In our tests an imbalance of under 0.2 electron followed the gradient poorly.", "At Hf1, Hf2, Ru1, Ru2 and Ru3, a coarser mesh of k-points may change the gradient by up to a quarter, or by 0.04 × 10²¹ V/m² where it is small."]}, "run_times": {"this_property": ["r²SCAN single point with electric field gradients, 2 runs (8 atoms): 19 s (1,400 k-points) and 32 s (3,136 k-points) on 16 vCPUs.", "r²SCAN single point (8 atoms, 640 k-points): 30 s on 4 vCPUs (AMD EPYC).", "Together these used 16 vCPU-minutes."]}}